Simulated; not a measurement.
{"formula": "Gd4Si3S12", "space_group": "R3c", "property": "effective masses", "method": {"name": "r²SCAN without spin–orbit coupling or phonons, as the bare bands' conductivity masses, averaged over each edge's carriers at 300 K", "program": "The DFT code and BoltzTraP2 26.3.1"}, "notes": ["A carrier's mass is the harmonic mean over directions.", "The distance to the next band is the least at one k-point, among the states within 0.1 eV of the edge.", "The masses are averaged over magnetic domains.", "Spin–orbit coupling on its heavy atoms can change the masses markedly.", "The moments are held in their order, which a real crystal may have lost at 300 K. Another order, even of nearly the same energy, can halve or double a heavy mass.", "Values are capped at 50 mₑ. A heavier mass is only rough, and the interpolation's noise can make it far too light.", "Coordinates of k are in the reciprocal axes of the conventional cell.", "The remaining notes are on the crystal's structure and ground state.", "A real form can lie above another if it is made at high pressure or temperature. DFT can also misrank two forms, as r²SCAN puts rutile above anatase, and hcp Co above bcc.", "The gap in r²SCAN is typically 20 to 30% too narrow, by our tests.", "r²SCAN can choose the wrong magnetic order, or give one to a crystal that really has none."], "caution": "Some of these results are doubtful; see the notes after them.", "values": {"electron_mass_mₑ": "over 50", "electron_masses_by_direction_mₑ": {"in the ab plane": "over 50", "along c": "over 50"}, "electron_density_of_states_mass_mₑ": 17, "effective_density_of_conduction_states_at_300_K_per_cm3": 1.7e+21, "conduction_bottom_at": "near k = (0, 0.96, 0.33)", "distance_to_the_next_conduction_band_of_its_spin_eV": 0.03, "hole_mass_mₑ": 2.5, "hole_masses_by_direction_mₑ": {"in the ab plane": 2.4, "along c": 2.8}, "hole_density_of_states_mass_mₑ": 3.7, "effective_density_of_valence_states_at_300_K_per_cm3": 1.8e+20, "valence_top_at": "near k = (0.14, 0.06, 0)", "distance_to_the_next_valence_band_of_its_spin_eV": 0.0}, "structure": {"cell": {"a": 19.02, "c": 7.794}, "sites": [["Gd", "6a", 0, 0, 0], ["Gd", "18b", 0.006, 0.234, 0.2152], ["Si", "18b", 0.1474, 0.4676, 0.3296], ["S", "18b", 0.0652, 0.3982, 0.5275], ["S", "18b", 0.0856, 0.203, 0.5107], ["S", "18b", 0.1244, 0.0619, 0.2491], ["S", "18b", 0.151, 0.3802, 0.1685]], "relaxed_in": "r²SCAN", "starting_structure": "a calculated one from the Materials Project"}, "ground_state": {"method": "r²SCAN", "program": "dft", "energy_above_hull_meV_per_atom": 15, "magnetic_order": "antiferromagnetic", "kind_of_order_is_decided_in_this_method": false}, "notes_on_the_results": {"notes": ["Electrons, whose edge lies at a point near k = (0, 0.96, 0.33): 100 mₑ in the ab plane and 62 along c, with a harmonic mean of 84. Their density-of-states mass, with all bands and valleys, is 16.8 mₑ. At the edge's own wavevector, the next band of its spin lies 0.08 eV higher. Among the states within 0.1 eV of the edge, that vertical distance falls to about 0.03 eV.", "HSE06 puts the conduction bottom near k = (0.14, 0.06, 0), so the electrons' masses may differ from these.", "The conduction bottom is probably gadolinium's empty 4f level, as it chiefly was in 161 of the 162 similar crystals with such heavy electrons whose edges we analysed. The electrons' masses then depend strongly on where that level falls, and in one repeat a second code's was nearly three times as heavy.", "The remaining notes are on the crystal's structure and ground state.", "The crystal lies 15 meV per atom above another structure of this formula, a measured one (COD 1535101) in space group P2_1/c.", "The magnetic order is undecided, since the lowest states are too close to rank with confidence."], "on_the_method": {"known_error": "We have no test on magnets or on bands as narrow as its electrons', whose masses depend strongly on the functional, and whose real carriers often hop as small polarons."}}, "run_times": {"this_property": ["r²SCAN single point with band energies, 10 runs (38 atoms, 80 k-points, spin-polarised): from 62 s (bands at 2 k-points) to 18 min (bands at 160 k-points) on 16 vCPUs, summing to 63 min.", "BoltzTraP2, band interpolation and Boltzmann transport (38 atoms, 72 bands, 563 irreducible k-points): 18 s on 4 vCPUs (Intel Xeon).", "Together these used 17 vCPU-hours."]}}